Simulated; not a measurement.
{"material": "W(110) on Ta-ended Ta₂AlC(0001) (211 MAX structure)", "family": "metal films on conducting carbides and nitrides", "design": {"metal": "W(110)", "substrate": "Ta2AlC(0001):Ta"}, "interface": "W(110) on Ta-ended Ta₂AlC(0001) (211 MAX structure)", "metal_structure": "bcc", "model": "A clean film on a clean face, at 0 K. It is strained to a common cell with at least six of its atoms to a layer, and never to a smaller one or a multiple of that, even where the two lattices match, so it usually meets the face at many different sites. The work of adhesion is the work to part them, or twice the metal's surface energy if that is less. The contact angle follows from it by the Young–Dupré equation.", "method": "r²SCAN+rVV10 with PAW at 450 eV, in the DFT code. The learned potential PET-MAD searched for the face's reconstruction and the film's placing, and DFT relaxed the lowest that it found, with the ceramic's lower half held and the film's outer layers rigid. There is no dipole correction. Each material's crystal and surface energy, and an insulator's band edges, were calculated once beforehand, and aren't among this design's timed runs.", "check_against_measurements": {"summary": "The work of adhesion was compared with published wetting, mostly read at second hand (Samsonov 1980, Xiao 1996, Nicholas 1998, Frage 2002, and others). Nearly all is of liquid drops, whose works were divided by 0.78, the median ratio of the liquids' measured tensions to the calculated surface energies. Only six pairs on these crystals were scored, too few for a verdict. Changes between Ag, Cu, Co and Ni on TiN were 0.89 J/m² off, against 1.68 for predicting none. The one change of substrate was 2.7 J/m² off, against a single doubtful angle for Co on ZrN, so the least change is supported only for a change of metal. On TiN and TiC, Ag, Cu, Co and Sn came out 0.5 to 1.2 J/m² too high. Pairs that reacted in the laboratory or were disputed were left out, though some are allowed here, such as Co on TiC. The angle was not scored, and the height is unchecked. Those six are all on the rock salt structure. Two that were found later, Cu on Mo₂C and Ag on Ti₂SnC, were missed by 0.1 and 0.2 J/m². The second was calculated to wet fully, so its value is just twice silver's surface energy. The other structures are unchecked, as are films of Sb, Bi and compounds.", "properties": {"work of adhesion": {"bar": "missed, with an error in a change of 1.30 J/m² where at most 0.45 was allowed, on 4 independent changes where 8 were needed", "least_change_taken_as_resolved": "1.5 J/m²"}}}, "warnings": ["This face's ending names its highest atoms, or an ionic crystal's highest cation, which needn't make up its whole outer plane."], "work_of_adhesion_J_per_m2": 6.06, "work_to_part_J_per_m2": 6.06, "work_to_part_before_sides_relax_J_per_m2": 6.29, "work_to_part_by_PET_MAD_J_per_m2": 5.5, "given_back_as_sides_relax_J_per_m2": {"film": 0.11, "ceramic": 0.12}, "contact_angle_degrees": 57, "metal_surface_energy_J_per_m2": 3.91, "ceramic_surface_energy_mean_of_both_faces_J_per_m2": 2.78, "first_layer_above_highest_ceramic_atom_angstrom": 2.42, "first_layer_to_nearest_ceramic_atom": {"W–Al": {"least_angstrom": 7.27, "mean_angstrom": 7.32, "film_atoms": 6, "film_atoms_near_the_least": 6, "near_means_within_angstrom": 0.35}, "W–Ta": {"least_angstrom": 2.65, "mean_angstrom": 2.75, "film_atoms": 6, "film_atoms_near_the_least": 6, "near_means_within_angstrom": 0.35}, "W–C": {"least_angstrom": 3.77, "mean_angstrom": 3.89, "film_atoms": 6, "film_atoms_near_the_least": 6, "near_means_within_angstrom": 0.35}}, "in_the_top_angstrom_of_a_cell_of_the_bare_face": "1 Ta", "area_angstrom2": 40.8, "film_principal_strains": [-0.0093, -0.0293], "angle_as_laid_between_film_shortest_in_plane_bond_and_face_shortest_repeat_degrees": 19.1, "k_mesh": [5, 3, 1], "crystals": ["Ta₂AlC is indexed in P63/mmc, with a = 3.069 Å, c = 13.909 Å, as DFT relaxed it. It started from the Materials Project's entry mp-1025441, which PET-MAD relaxed first."], "structure_relaxed_by_PET_MAD": {"cell_angstrom": [[-0.0, 5.315, 0.0], [-7.672, -2.658, 0.0], [0.0, 0.0, 32.031]], "elements": ["Al", "Al", "Al", "Al", "Al", "Ta", "Ta", "Ta", "Ta", "Ta", "C", "C", "C", "C", "C", "Ta", "Ta", "Ta", "Ta", "Ta", "Al", "Al", "Al", "Al", "Al", "Ta", "Ta", "Ta", "Ta", "Ta", "C", "C", "C", "C", "C", "Ta", "Ta", "Ta", "Ta", "Ta", "W", "W", "W", "W", "W", "W", "W", "W", "W", "W", "W", "W", "W", "W", "W", "W", "W", "W", "W", "W", "W", "W", "W", "W"], "positions_angstrom": [[-6.14, 1.773, 5.5], [-3.071, 1.773, 5.5], [-4.606, -0.884, 5.5], [-0.003, 1.773, 5.5], [-1.537, 4.431, 5.5], [-4.609, 0.889, 7.719], [-1.54, 0.889, 7.719], [-3.074, 3.547, 7.719], [-6.143, -1.768, 7.719], [-0.006, 3.547, 7.719], [-6.14, 0.002, 8.976], [-3.072, 0.002, 8.976], [-4.606, 2.659, 8.976], [-0.003, 0.002, 8.976], [-1.537, 2.659, 8.976], [-6.137, 1.772, 10.237], [-3.069, 1.772, 10.237], [-4.603, -0.886, 10.237], [-0.0, 1.772, 10.237], [-1.534, 4.429, 10.237], [-4.607, 0.884, 12.48], [-1.544, 0.872, 12.485], [-3.063, 3.535, 12.486], [-6.138, -1.768, 12.479], [-0.012, 3.548, 12.484], [-6.143, 1.78, 14.718], [-3.082, 1.755, 14.728], [-4.582, -0.887, 14.721], [-7.68, -0.878, 14.715], [-1.529, 4.418, 14.752], [-6.15, 0.018, 15.942], [-3.097, -0.011, 16.021], [-4.585, 2.668, 15.987], [-7.65, 2.663, 16.002], [-1.523, 2.621, 15.987], [-4.683, 0.908, 17.261], [-1.548, 0.826, 17.236], [-2.997, 3.503, 17.28], [-6.104, -1.721, 17.199], [-7.669, 0.882, 17.309], [-6.474, 2.598, 19.719], [-4.001, 3.555, 19.767], [-9.031, 1.807, 19.719], [-6.447, 5.277, 19.724], [-3.809, 6.198, 19.785], [-9.016, 4.497, 19.756], [-7.745, 3.544, 22.033], [-5.198, 4.423, 22.023], [-2.624, 5.322, 22.032], [-7.742, 0.89, 22.019], [-5.192, 1.761, 22.038], [-2.624, 2.676, 22.041], [-6.467, 2.658, 24.296], [-3.91, 3.544, 24.296], [-9.024, 1.772, 24.296], [-6.467, 5.315, 24.296], [-3.91, 6.201, 24.296], [-9.024, 4.43, 24.296], [-7.746, 3.544, 26.531], [-5.189, 4.43, 26.531], [-2.632, 5.316, 26.531], [-7.746, 0.886, 26.531], [-5.189, 1.772, 26.531], [-2.632, 2.658, 26.531]]}, "structure_relaxed_by_DFT": {"cell_angstrom": [[-0.0, 5.315, 0.0], [-7.672, -2.658, 0.0], [0.0, 0.0, 32.031]], "elements": ["Al", "Al", "Al", "Al", "Al", "Ta", "Ta", "Ta", "Ta", "Ta", "C", "C", "C", "C", "C", "Ta", "Ta", "Ta", "Ta", "Ta", "Al", "Al", "Al", "Al", "Al", "Ta", "Ta", "Ta", "Ta", "Ta", "C", "C", "C", "C", "C", "Ta", "Ta", "Ta", "Ta", "Ta", "W", "W", "W", "W", "W", "W", "W", "W", "W", "W", "W", "W", "W", "W", "W", "W", "W", "W", "W", "W", "W", "W", "W", "W"], "positions_angstrom": [[-6.14, 1.773, 5.5], [-3.071, 1.773, 5.5], [-4.606, -0.884, 5.5], [-0.003, 1.773, 5.5], [-1.537, 4.431, 5.5], [-4.609, 0.889, 7.719], [-1.54, 0.889, 7.719], [-3.074, 3.547, 7.719], [-6.143, -1.768, 7.719], [-0.006, 3.547, 7.719], [-6.14, 0.002, 8.976], [-3.072, 0.002, 8.976], [-4.606, 2.659, 8.976], [-0.003, 0.002, 8.976], [-1.537, 2.659, 8.976], [-6.137, 1.772, 10.237], [-3.069, 1.772, 10.237], [-4.603, -0.886, 10.237], [0.0, 1.772, 10.237], [-1.534, 4.429, 10.237], [-4.604, 0.881, 12.457], [-1.538, 0.876, 12.46], [-3.066, 3.535, 12.462], [-6.135, -1.77, 12.456], [-0.006, 3.538, 12.459], [-6.144, 1.772, 14.683], [-3.077, 1.757, 14.691], [-4.593, -0.887, 14.685], [-7.682, -0.894, 14.682], [-1.533, 4.413, 14.696], [-6.159, 0.015, 15.909], [-3.098, -0.025, 15.976], [-4.593, 2.657, 15.946], [-7.654, 2.659, 15.959], [-1.525, 2.623, 15.941], [-4.696, 0.9, 17.222], [-1.555, 0.819, 17.194], [-3.003, 3.494, 17.226], [-6.108, -1.72, 17.168], [-7.679, 0.878, 17.26], [-6.461, 2.597, 19.662], [-3.979, 3.586, 19.7], [-9.034, 1.828, 19.654], [-6.436, 5.283, 19.669], [-3.822, 6.229, 19.722], [-9.001, 4.509, 19.682], [-7.733, 3.558, 21.959], [-5.179, 4.443, 21.953], [-2.613, 5.341, 21.957], [-7.731, 0.905, 21.946], [-5.182, 1.784, 21.962], [-2.608, 2.694, 21.963], [-6.454, 2.676, 24.225], [-3.897, 3.562, 24.225], [-9.011, 1.79, 24.225], [-6.454, 5.334, 24.225], [-3.897, 6.22, 24.225], [-9.011, 4.448, 24.225], [-7.733, 3.562, 26.461], [-5.175, 4.448, 26.461], [-2.618, 5.334, 26.461], [-7.733, 0.905, 26.461], [-5.175, 1.791, 26.461], [-2.618, 2.676, 26.461]]}, "notes_on_the_results": {"warnings": ["The ceramic itself would cleave for less than the work of adhesion, at 5.56 J/m²."]}, "run_times": ["search of a film's placings with PET-MAD (64 atoms): 34 s on 16 vCPUs (AMD EPYC).", "r²SCAN+rVV10 relaxation of a slab, 5 runs (24 to 64 atoms): 47 to 333 s each on 16 vCPUs (AMD EPYC, Intel Xeon)."]}